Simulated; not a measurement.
{"formula": "Y2Cu2In", "space_group": "P4/mbm", "property": "surface energy and work function", "of": {"face": "(1 1 0)", "termination": "half a plane of In, with Y at 0.81 Å beneath it as cut"}, "method": {"name": "r²SCAN on a slab", "program": "dft", "known_error": "In our r²SCAN tests, work functions were 0.2 eV too low on average and up to 0.7 (37 faces of 16 crystals), and five elements' mean surface energies within 21% of measurement; compounds' are untested."}, "notes": ["The surface stress is rough: in our test on one face of a metal, it went from 0.8 to 1.9 N/m with the mesh and the thickness.", "The cut leaves half of one plane on each side, and a face that ends in a whole plane can have very different values.", "The cut breaks 20.1 Y–In (3.35 Å), 10.1 Cu–In (2.99 Å) and 10.1 Y–Cu (2.88 Å) bonds per nm², for the two new faces together.", "The slab is bare and stoichiometric. A learned potential (PET-OMat) chose its cut and starting positions, from which r²SCAN relaxed it. A reconstruction may have been missed, and no other thickness was tried."], "structure": {"cell": {"a": 7.501, "c": 3.747}, "sites": [["Y", "4g", 0.174, 0.674, 0], ["Cu", "4h", 0.3808, 0.8808, 0.5], ["In", "2b", 0, 0, 0.5]], "relaxed_in": "r²SCAN", "starting_structure": "a calculated one from the Materials Project", "slab": {"atoms": 30, "thickness_A": 15.9, "surface_cell": {"a": 3.75, "b": 10.61, "gamma": 90.0}}}, "values": {"surface_energy_J_per_m2": 1.36, "work_function_eV": 3.85, "tensile_surface_stress_averaged_over_directions_N_per_m": 0.6, "outer_atoms_move_out_from_slab_middle_A": {"In": -0.22}}, "ground_state": {"method": "r²SCAN", "program": "dft", "energy_above_hull_meV_per_atom": 0, "magnetic_order": "none"}, "notes_on_the_results": {"notes": ["Another cut of this face gives 1.33 J/m², as the mean of its two sides.", "Another cut of this face gives 1.36 J/m², as the mean of its two sides."]}, "run_times": {"this_property": ["The learned potential PET-OMat, first guess at the structure, which DFT may not use (10 atoms): 9 s on 4 vCPUs (AMD EPYC).", "The learned potential PET-OMat, screening and relaxations of candidate slabs, 3 runs (at most 112 atoms): from 27 s (1 face) to 3.6 min (10 faces) on 16 vCPUs, summing to 4.6 min.", "r²SCAN relaxation in a fixed cell, 5 runs (cell with vacuum, 5 steps): from 55 s (20 atoms, 50 k-points) to 4.6 min (60 atoms, 20 k-points) on 16 vCPUs (AMD EPYC), summing to 9.4 min.", "r²SCAN single point, 9 runs: from 17 s (10 atoms, 1,080 k-points) to 3.6 min (60 atoms, 45 k-points, cell with vacuum) on 16 vCPUs (AMD EPYC), summing to 11 min.", "Together these used 6.8 vCPU-hours.", "These runs were for 5 cuts of its faces together."]}}